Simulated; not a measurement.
{"formula": "Fe3Ge", "space_group": "P6_3/mmc", "property": "lattice thermal conductivity", "of": {"temperature_K": 300}, "method": {"name": "the phonons' Boltzmann equation with three-phonon, four-phonon and isotope scattering but none by electrons or spins, and wave-like tunnelling between branches, on forces from r²SCAN", "program": "The DFT code, phono3py 4.13 and FourPhonon 1.3, with our own scripts for the force constants", "known_error": "In our test on six metals, against the lattice's part in published calculations that have the electrons' scattering, three came within 15% and three were about 2 to 4 times too high, and four carbides and nitrides that we checked for their high values were 4 to 9 times too high."}, "notes": ["The conductivity is a mean over directions, for the perfect lattice as it is at 0 K, whether or not that survives to this temperature.", "The force constants were fitted to the forces in 78 randomly displaced supercells, without the long-range forces of Born charges, which need a gap.", "The forces are those of the ferromagnetic state that was calculated, at 0 K. Heat that the spins carry is left out, and so is their scattering of phonons. That scattering would lower the lattice's part, above all where the spins are disordered.", "In r²SCAN the crystal has no gap, or one of under 0.1 eV. Heat that electrons carry, which is most of a good metal's, is left out, and so is their scattering of phonons. In our test, InAs, InSb and black phosphorus, whose calculated gaps are under 0.1 eV, came within 13% of their measured conductivities. Cu, TiC and θ-TaN came within 15% of the lattice's part in published calculations that have that scattering, but W was 4 times as high. Al was about 2 to 3.5 times as high as published even without it. TiN, HfN, TaC and NbC, which were checked for their high values, were 4 to 9 times as high as published lattice parts.", "The strongest bonds set the cubic forces' share, which says little of a loosely held atom.", "The carriers' medians are weighted by the heat that each mode carries, and that of the free path needn't be the product of the other two. These medians follow whichever modes still carry the heat, so more scattering can raise them.", "Branches are counted from the lowest at each wavevector.", "The phonons' mesh has 1,573 wavevectors, and a listed mode's share of the heat is that of all its equivalent wavevectors together. The modes nearest Γ also stand for the longer waves that the mesh misses, so their shares, and those of the lowest frequencies, depend on the mesh.", "Tunnelling between branches is in the conductivity, and is left out of the shares of the heat and of the medians. Tunnelling isn't calculated again for any figure in grains, with one isotope or without four-phonon scattering.", "The grains' walls are taken to scatter every phonon.", "The heat capacity and the diffusivity too are the vibrations' alone.", "The supercells' electrons are smeared by 0.2 eV, which weakens any anomaly that comes from the Fermi surface.", "Wavevectors q are in the reciprocal axes of the conventional cell.", "The remaining notes are on the crystal's structure and ground state.", "A real form can lie above another if it is made at high pressure or temperature. DFT can also misrank two forms, as r²SCAN puts rutile above anatase, and hcp Co above bcc.", "r²SCAN puts the magnetic metals Cr, Fe and Co too low in energy beside many of their compounds, so one that has been made can seem unstable, most of all where that element is among its competing phases.", "r²SCAN can give a metal moments that are too large, or that the real one lacks, and can choose the wrong order."], "values": {"conductivity_W_per_m_K": 4.6, "conductivity_by_axis_W_per_m_K": {"a": 3.7, "b": 3.7, "c": 6.3}, "isotopically_pure_conductivity_W_per_m_K": 4.6, "conductivity_in_100_nm_grains_W_per_m_K": 4.0, "lattice_thermal_diffusivity_mm2_per_s": 1.4, "isochoric_heat_capacity_MJ_per_m3_K": 3.15, "heat_carriers": {"median_free_path_nm": 5.8, "median_speed_km_per_s": 2.3, "median_lifetime_ps": 2.5, "percent_of_heat_capacity_that_carries_half_the_heat": 4.5}, "frequency_below_which_heat_is_carried_cm-1": {"50%": 103, "90%": 197}, "percent_of_heat_by_frequency_cm-1": {"0 to 50": 21, "50 to 75": 13, "75 to 100": 15, "100 to 125": 11, "125 to 150": 10, "150 to 175": 12, "175 to 200": 9, "200 to 225": 5, "over 225": 4}, "percent_of_heat_by_branch": {"1": 15, "2": 16, "3": 26, "4": 4, "5": 4, "6": 3, "7 to 24": 33}, "modes_that_carry_the_most_heat": [{"branch": 3, "at": "q = (1/11, 0, 1/13)", "equivalent_wavevectors": 12, "frequency_cm-1": 46, "speed_km_per_s": 5.0, "lifetime_ps": 13, "percent_of_heat": 4.0}, {"branch": 3, "at": "q = (1/11, 0, 0)", "equivalent_wavevectors": 6, "frequency_cm-1": 36, "speed_km_per_s": 5.3, "lifetime_ps": 15, "percent_of_heat": 2.9}, {"branch": 3, "at": "q = (0, 0, 1/13)", "equivalent_wavevectors": 2, "frequency_cm-1": 36, "speed_km_per_s": 5.9, "lifetime_ps": 25, "percent_of_heat": 2.0}, {"branch": 3, "at": "q = (1/11, 0, 2/13)", "equivalent_wavevectors": 12, "frequency_cm-1": 75, "speed_km_per_s": 5.4, "lifetime_ps": 6.7, "percent_of_heat": 1.8}, {"branch": 2, "at": "q = (1/11, 0, 1/13)", "equivalent_wavevectors": 12, "frequency_cm-1": 30, "speed_km_per_s": 3.3, "lifetime_ps": 13, "percent_of_heat": 1.7}, {"branch": 3, "at": "q = (1/11, 1/11, 1/13)", "equivalent_wavevectors": 12, "frequency_cm-1": 66, "speed_km_per_s": 4.8, "lifetime_ps": 4.9, "percent_of_heat": 1.1}, {"branch": 3, "at": "q = (1/11, 1/11, 2/13)", "equivalent_wavevectors": 12, "frequency_cm-1": 85, "speed_km_per_s": 4.8, "lifetime_ps": 5.5, "percent_of_heat": 1.1}, {"branch": 3, "at": "q = (2/11, 0, 1/13)", "equivalent_wavevectors": 12, "frequency_cm-1": 75, "speed_km_per_s": 4.8, "lifetime_ps": 4.9, "percent_of_heat": 1.1}], "heat_capacity_weighted_anharmonic_linewidth_percent_of_frequency": 1.9, "cubic_forces_at_classical_thermal_displacements_percent_of_harmonic": 18, "four_phonon_percent_of_heat_carrying_phonons_scattering": 8, "tunnelling_percent_of_conductivity": 8}, "structure": {"cell": {"a": 5.175, "c": 4.231}, "sites": [["Fe", "6h", 0.8392, 0.6784, 0.25], ["Ge", "2c", "1/3", "2/3", 0.25]], "relaxed_in": "r²SCAN", "starting_structure": "a measured one from the Crystallography Open Database"}, "ground_state": {"method": "r²SCAN", "program": "dft", "energy_above_hull_meV_per_atom": 37, "magnetic_order": "ferromagnetic"}, "notes_on_the_results": {"notes": ["The conductivity would be 8% higher without four-phonon scattering, and 2% lower in the relaxation-time approximation.", "Our own correction for the longest sound waves, which phono3py's mesh samples poorly, gives 6% of the conductivity.", "A separate calculation of its harmonic spectrum, by frozen waves, found no imaginary mode at its own wavevectors.", "The remaining notes are on the crystal's structure and ground state.", "The crystal lies 37 meV per atom above another structure of this formula, one from the Materials Project in space group Pm-3m."]}, "run_times": {"this_property": ["Drawing of randomly displaced supercells: 1 s on 4 vCPUs (AMD EPYC).", "r²SCAN single point, 82 runs (spin-polarised): from 31 s (24 atoms, 54 k-points) to 2.9 min (40 atoms, 60 k-points) on 16 vCPUs, summing to 84 min.", "phono3py and FourPhonon, phonon Boltzmann transport with three-phonon scattering and randomly sampled four-phonon processes, after a fit of force constants to given forces (8 atoms, 1,573 three-phonon q-points): 4.0 min on 16 vCPUs (AMD EPYC).", "Together these used 23 vCPU-hours."]}}